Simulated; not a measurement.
{"formula": "Ti6PdSn2", "space_group": "P-62m", "property": "relaxed structure and formation energy", "method": {"name": "r²SCAN", "program": "dft", "known_error": "On alloys and other crystals with few anions or none in our tests, it missed measured formation enthalpies by 0.05 eV per atom and volumes by 1.5% on average. Its competing phases and elements may have used any of our builds. Put on one zero, their energies agreed within 0.13 meV per atom in nine of ten, but about one magnetic run in fifty ended in another state."}, "notes": ["A learned potential took the relaxation's first steps, and DFT finished it. No distortion of lower symmetry was looked for, except any that an order of spins or orbitals brings, so the crystal may be unstable against one.", "The values with spin–orbit coupling rest on a further run, with no atom moved and the spins started along c. All the others leave it out.", "The hull is built from a list of measured and predicted phases of these elements, in the same method. Most of those were relaxed by a learned potential and then loosely by DFT, which in a few left the potential's cell as it was.", "In our tests the cohesive energies of 22 transition metals missed by 0.4 eV per atom on average, and a compound carries its elements' errors in proportion.", "The states at the Fermi level are averaged over about 0.1 eV.", "A label such as Ti1 counts that element's sites, in the structure's order.", "The formation energy is relative to ω-Ti (lower in r²SCAN than its usual form), fcc Pd (ferromagnetic in r²SCAN, unlike the real metal; the moments lower that metal by about 10 meV per Pd atom) and grey Sn.", "Our list of phases has no other structure of this formula, so none was compared.", "r²SCAN puts grey tin, the reference for Sn, about 0.1 eV per atom too far below white tin, the metal (against the real difference in Mehl et al., arXiv:2010.07168). So a metal's formation energy can be about 0.1 eV too high for each Sn atom, as our fit to measured intermetallics also finds, with a wide scatter. That changes its energy above the hull only where elemental Sn is a competing phase.", "r²SCAN can give a metal moments that are too large, or that the real one lacks, and can choose the wrong order."], "caution": "Some of these results are doubtful; see the notes after them.", "structure": {"cell": {"a": 7.559, "c": 3.315}, "sites": [["Ti", "3f", 0.3918, 0, 0], ["Ti", "3g", 0.7427, 0, 0.5], ["Pd", "1a", 0, 0, 0], ["Sn", "2d", "1/3", "2/3", 0.5]], "relaxed_in": "r²SCAN", "before_relaxation": {"source": "a calculated one from the Alexandria database", "space_group": "P-62m", "cell": {"a": 7.61, "c": 3.264}, "sites": [["Ti", "3f", 0.3901, 0, 0], ["Ti", "3g", 0.7391, 0, 0.5], ["Pd", "1a", 0, 0, 0], ["Sn", "2d", "1/3", "2/3", 0.5]]}}, "values": {"formation_energy_eV_per_atom": -0.348, "energy_above_hull_meV_per_atom": 63, "cohesive_energy_eV_per_atom": 4.65, "band_gap_eV": 0.0, "states_at_fermi_level_per_eV_per_atom": 0.65, "unenhanced_sommerfeld_coefficient_mJ_per_K2_per_mol_of_atoms": 1.52, "density_g_per_cm3": 6.39, "volume_Å3_per_atom": 18.23, "magnetic_order": "antiferromagnetic", "kind_of_order_is_decided_in_this_method": true, "net_moment_μB_per_formula_unit": 0.0, "formation_energy_with_spin_orbit_eV_per_atom": -0.348, "band_gap_with_spin_orbit_eV": 0.0, "states_at_fermi_level_with_spin_orbit_per_eV_per_atom": 0.65, "dimensions_of_bonding": 3, "is_polar": false, "nearest_neighbours_Å": {"Ti–Pd": 2.56, "Ti–Sn": 2.85}, "neighbours": {"Ti1": "4 Sn at 2.86 Å, 1 Pd at 2.96 Å and 8 Ti (4 at 3.09, 2 at 3.13 and 2 at 3.31 Å)", "Ti2": "2 Pd at 2.56 Å (81° apart), 2 Sn at 2.85 Å and 10 Ti at 3.09 to 3.37 Å", "Pd": "9 Ti (6 at 2.56 and 3 at 2.96 Å)", "Sn": "9 Ti (3 at 2.85 and 6 at 2.86 Å) and 2 Sn at 3.31 Å"}, "shortest_distances_of_other_pairs_Å": {"Pd–Pd": 3.31}, "lowest_mixture_of_other_formulas": [{"formula": "Ti3Sn", "space_group": "Pm-3n", "share_of_atoms": 0.667, "formation_energy_eV_per_atom": -0.344, "structure_is_by_analogy": true}, {"formula": "Ti2Pd", "space_group": "I4/mmm", "share_of_atoms": 0.167, "formation_energy_eV_per_atom": -0.453, "structure_is_from": "the Materials Project"}, {"formula": "TiPdSn", "space_group": "F-43m", "share_of_atoms": 0.167, "formation_energy_eV_per_atom": -0.635, "structure_is_from": "the Materials Project"}], "energy_above_that_mixture_meV_per_atom": 63}, "notes_on_the_results": {"notes": ["In its magnetic order, a distortion strains the crystal by up to 0.2%, which is averaged out in the structure that is given."]}, "run_times": {"relaxation_and_ground_state": ["The learned potential PET-MAD, first guess at the structure, which DFT may not use (9 atoms): 12 s on 4 vCPUs (Intel Xeon).", "r²SCAN single point, 17 runs (9 atoms): from 12 s (324 k-points, light settings) to 41 s (324 k-points, spin-polarised, light settings) on 4 vCPUs, summing to 7.1 min.", "r²SCAN single point, 8 runs (18 atoms, spin-polarised): from 19 s to 2.5 min (both of those: 162 k-points, light settings) on 16 vCPUs (AMD EPYC), summing to 6.5 min.", "r²SCAN relaxation, 5 runs (spin-polarised): from 13 s (9 atoms, 275 k-points, 5 steps) to 69 s (18 atoms, 150 k-points, 6 steps) on 16 vCPUs (AMD EPYC), summing to 2.4 min.", "r²SCAN single point with band energies (18 atoms, 392 k-points, bands at 127 k-points, spin-polarised): 91 s on 16 vCPUs (AMD EPYC).", "r²SCAN single point with density of states (18 atoms, 64 k-points, 512-point k-mesh for the density of states, spin-polarised): 31 s on 16 vCPUs (AMD EPYC).", "r²SCAN+SOC single point with density of states (18 atoms, 64 k-points, 512-point k-mesh for the density of states): 1.8 min on 16 vCPUs (AMD EPYC).", "Together these used 3.9 vCPU-hours."]}}